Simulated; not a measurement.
{"formula": "Y4CuAg2Zn", "space_group": "R-3m", "property": "electric field gradients and quadrupole couplings", "method": {"name": "r²SCAN", "program": "dft", "known_error": "In our tests on 74 crystals, 83 quadrupole couplings of various elements lay typically 10% from the measured ones, and within 25% four times in five, though small ones can be far off."}, "notes": ["The gradients are for atoms at rest. Vzz is the tensor's principal value of largest size. A coupling is the size of eQVzz/h, for the isotope's tabulated quadrupole moment Q (Stone, IAEA, INDC(NDS)-0833, 2021). A site's number counts its element's sites in the structure's order."], "caution": "Some of these results are doubtful; see the notes after them.", "structure": {"cell": {"a": 5.055, "c": 24.744}, "sites": [["Y", "6c", 0, 0, 0.1227], ["Y", "6c", 0, 0, 0.3729], ["Cu", "3a", 0, 0, 0], ["Ag", "6c", 0, 0, 0.2473], ["Zn", "3b", 0, 0, 0.5]], "relaxed_in": "r²SCAN", "starting_structure": "a calculated one from the Alexandria database"}, "values": {"sites": {"Y1": {"Vzz_1e21_V_per_m2": 0.46, "asymmetry": 0.0}, "Y2": {"Vzz_1e21_V_per_m2": -0.7, "asymmetry": 0.0}, "Cu": {"Vzz_1e21_V_per_m2": 0.36, "asymmetry": 0.0, "Vzz_axis": "along c (towards a neighbouring Y)", "isotope": "63Cu", "quadrupole_coupling_size_MHz": 1.92, "highest_NQR_line_MHz": 0.961}, "Ag": {"Vzz_1e21_V_per_m2": -0.03}, "Zn": {"Vzz_1e21_V_per_m2": -0.53, "asymmetry": 0.0, "isotope": "67Zn", "quadrupole_coupling_size_MHz": 1.56, "highest_NQR_line_MHz": 0.468}}}, "ground_state": {"method": "r²SCAN", "program": "dft", "energy_above_hull_meV_per_atom": 20, "magnetic_order": "none"}, "notes_on_the_results": {"notes": ["By Löwdin's projections, Cu's d orbitals hold 9.71 electrons, and dxy + dx²−y² − (dxz + dyz)/2 − dz² is 0.00, with z along the axis of Vzz. These counts move charge from anions to cations, so they compare only between sites with like neighbours, and to about 0.03 electron. A positive imbalance makes Vzz more positive, but uneven p orbitals, which aren't counted, often outweigh it.", "At Y1, Y2, Ag and Zn, a coarser mesh of k-points may change the gradient by up to a quarter, or by 0.04 × 10²¹ V/m² where it is small.", "At Ag the asymmetry comes out as 0.00. Only Vzz is given as a value, and it shows only that the gradient is near zero, since in a metal so small a one may be mostly the k-mesh's noise."]}, "run_times": {"this_property": ["r²SCAN single point with electric field gradients, 2 runs (8 atoms): 11 s (1,323 k-points) and 17 s (2,048 k-points) on 16 vCPUs (AMD EPYC).", "r²SCAN single point (8 atoms, 500 k-points): 24 s on 4 vCPUs (AMD EPYC).", "Together these used 9.1 vCPU-minutes."]}}